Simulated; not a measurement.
{"formula": "Ag5Ga3", "space_group": "Immm", "property": "electric field gradients and quadrupole couplings", "method": {"name": "r²SCAN", "program": "dft", "known_error": "In our tests on 74 crystals, 83 quadrupole couplings of various elements lay typically 10% from the measured ones, and within 25% four times in five, though small ones can be far off."}, "notes": ["The gradients are for atoms at rest. Vzz is the tensor's principal value of largest size. A coupling is the size of eQVzz/h, for the isotope's tabulated quadrupole moment Q (Stone, IAEA, INDC(NDS)-0833, 2021). A site's number counts its element's sites in the structure's order."], "caution": "Some of these results are doubtful; see the notes after them.", "values": {"sites": {"Ag1": {"Vzz_1e21_V_per_m2": -2.72, "asymmetry": 0.63}, "Ag2": {"Vzz_1e21_V_per_m2": 1.82, "asymmetry": 0.71}, "Ag3": {"Vzz_1e21_V_per_m2": -1.97, "asymmetry": 0.63}, "Ga1": {"Vzz_1e21_V_per_m2": 5.13, "asymmetry": 0.82, "Vzz_axis": "along b", "isotope": "69Ga", "quadrupole_coupling_size_MHz": 21.2, "highest_NQR_line_MHz": 11.7}, "Ga2": {"Vzz_1e21_V_per_m2": 4.45, "asymmetry": 0.85, "Vzz_axis": "along b", "isotope": "69Ga", "quadrupole_coupling_size_MHz": 18.4, "highest_NQR_line_MHz": 10.2}}}, "structure": {"cell": {"a": 4.584, "b": 4.928, "c": 12.142}, "sites": [["Ag", "2a", 0, 0, 0], ["Ag", "4i", 0, 0, 0.2436], ["Ag", "4j", 0.5, 0, 0.3799], ["Ga", "2c", 0.5, 0.5, 0], ["Ga", "4j", 0.5, 0, 0.128]], "relaxed_in": "r²SCAN", "starting_structure": "a calculated one from the Alexandria database"}, "ground_state": {"method": "r²SCAN", "program": "dft", "energy_above_hull_meV_per_atom": 60, "magnetic_order": "none"}, "notes_on_the_results": {"notes": ["By Löwdin's projections, Ga1's p orbital along the axis of Vzz holds 0.63 electrons, and the two across it 0.85 each on average; Ga2's p orbital along the axis of Vzz holds 0.75 electrons, and the two across it 0.87 each on average. These counts move charge from anions to cations, so they compare only between sites with like neighbours, and to about 0.03 electron. In our tests such counts followed large changes of a gradient, but not always those of about 10%.", "At Ag1, Ag2 and Ag3, a coarser mesh of k-points may change the gradient by up to a quarter, or by 0.04 × 10²¹ V/m² where it is small.", "Where the asymmetry is near 1, Vzz's sign and axis say little.", "The remaining notes are on the crystal's structure and ground state.", "Another structure of this formula, one from Alexandria in space group Pmm2, lies 7 meV per atom below the crystal."]}, "run_times": {"this_property": ["r²SCAN single point with electric field gradients, 2 runs (8 atoms): 11 s (1,536 k-points) and 19 s (3,087 k-points) on 16 vCPUs (Intel Xeon).", "r²SCAN single point (8 atoms, 768 k-points): 28 s on 4 vCPUs (Intel Xeon).", "Together these used 9.9 vCPU-minutes."]}}